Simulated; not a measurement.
{"formula": "V0.125Ti0.875O2", "space_group": "P4_2/mnm", "property": "random alloy", "of": {"alloy": "V1-xTixO2", "x": 0.875}, "method": {"name": "r²SCAN+U (U = 1.4 eV on Ti and 1 eV on V) on a special quasirandom cell of 48 atoms, at 0 K and without the entropy of mixing; the gap is HSE06's without spin–orbit coupling, from that cell's highest filled level to its lowest empty one", "program": "The DFT code, and icet 4.0 for the arrangement", "known_error": "In our tests on seven magnetic oxides of Ti or V, HSE06's gap was 0.9 to 2.2 eV wider than the measured one."}, "notes": ["The gap is that of one small arrangement, whose outermost levels may lie on a few atoms, so it can differ in a larger cell.", "In our tests two codes' mixing energies differed by up to 1.3 meV per atom, which here would be 0.04 eV in the interaction parameter.", "HSE06 can hold up the moments of an open d shell, and open a false gap in a compound that is really a metal, or make a real gap far too wide.", "r²SCAN+U can choose the wrong magnetic order for an end member, or give one to a crystal that really has none.", "The cell holds only 2 V atoms, so it is a rough stand-in for a random alloy.", "The distances are means over each shared site's 6 nearest atoms in the structure that is given, and leave out any bond that the cell has formed since.", "The formation energy is relative to Ti's fitted energy, V's fitted energy and O₂'s fitted energy.", "The TiO₂ on the hull lies 8 meV per atom below its usual form, which is in space group P4_2/mnm (COD 9001681).", "Our list of phases has no other structure of this formula, so none was compared."], "caution": "Some of these results are doubtful; see the notes after them.", "values": {"band_gap_eV": 2.39, "mixing_energy_meV_per_atom": 4.7, "interaction_parameter_eV_per_shared_site": 0.128, "formation_energy_eV_per_atom": -3.184, "net_spin_moment_μB_per_atom": 0.04, "mean_sizes_of_spin_moments_in_atomic_spheres_μB": {"V": 0.8}, "density_g_per_cm3": 4.28, "volume_Å3_per_atom": 10.38, "volume_above_vegards_law_percent": 0.0, "mean_lengths_of_the_given_structures_bonds_Å": {"V–O": 1.94, "Ti–O": 1.96}}, "measured": ["Measured on undoped Ti0.875V0.125O2 (alloy, I41/amd): band gap 2.59 eV (295 K, diffuse reflectance)."], "structure": {"cell": {"a": 4.581, "c": 2.968}, "sites": [[{"V": 0.125, "Ti": 0.875}, "2a", 0, 0, 0], ["O", "4f", 0.3038, 0.3038, 0]], "relaxed_in": "r²SCAN+U", "starting_structure": "one between the relaxed VO2 and TiO2, both begun in the structure of VO2, which is a calculated one from the Materials Project"}, "ground_state": {"method": "r²SCAN+U", "program": "dft", "energy_above_hull_meV_per_atom": 12}, "notes_on_the_results": {"notes": ["The cell didn't keep the structure that is given, since the atoms of one kind of site moved 0.10 Å together, so its values are those of a distorted form.", "By a learned potential, TiO2 would distort in this structure and gain 1 meV per atom. Its energy and volume leave that out, while the alloy's cell was free to distort, so the mixing energy may be too low, and the departure from Vegard's law may be the distortion's.", "Among measured and predicted phases the hull is of TiO2 (I4_1/amd) and VO2 (Pbca), and lies 7 meV per atom below the end members in this structure, from which the mixing energy is taken.", "The cell's spins were started in the ferromagnetic order that was found for VO2, with its ions' orbitals filled as in the end members. No other start was tried, so a lower state may exist, and a real alloy's spins may be disordered. The mixing energy is taken from each end member's own lowest state, which for TiO2 has no moments.", "A U can give moments to a compound with one d electron that really has none, as it does the metal SrVO₃, and VO₂, whose ions really pair. An end member here has similarly small moments, so the alloy's values may share that doubt.", "The structure is the supercell's average, in VO2's symmetry, and the atoms lie up to 0.12 Å from its sites. A learned potential took the relaxation's first steps, and DFT finished it."]}, "run_times": {"this_property": ["r²SCAN+U single point, 29 runs: from 2 s (6 atoms, 300 k-points, light settings) to 67 s (24 atoms, 100 k-points, spin-polarised, light settings) on 4 vCPUs, summing to 11 min.", "r²SCAN+U single point, 8 runs (spin-polarised): from 7 s (24 atoms, 80 k-points, light settings) to 4.4 min (48 atoms, 84 k-points) on 16 vCPUs (AMD EPYC), summing to 6.2 min.", "r²SCAN+U search for the lowest filling of the orbitals, 2 runs (spin-polarised, light settings): 24 s (24 atoms, 18 k-points) and 33 s (6 atoms, 54 k-points) on 4 vCPUs (AMD EPYC).", "r²SCAN+U relaxation, 4 runs: from 16 s (6 atoms, 648 k-points, 6 steps) to 89 s (24 atoms, 30 k-points, 6 steps) on 4 vCPUs (AMD EPYC), summing to 2.5 min.", "r²SCAN+U relaxation, 6 runs: from 13 s (24 atoms, 36 k-points, 5 steps) to 8.5 min (48 atoms, 50 k-points, spin-polarised, 5 steps) on 16 vCPUs (AMD EPYC), summing to 14 min.", "r²SCAN+U single point with band energies, 4 runs (spin-polarised): from 15 s (12 atoms, 330 k-points, bands at 197 k-points) to 8.4 min (48 atoms, 84 k-points, bands at 148 k-points) on 16 vCPUs (AMD EPYC), summing to 15 min.", "r²SCAN+U single point with band energies, 3 runs: from 6 s (6 atoms, 576 k-points, bands at 13 k-points) to 56 s (12 atoms, 330 k-points, bands at 7 k-points, spin-polarised) on 4 vCPUs (AMD EPYC), summing to 71 s.", "The learned potential PET-MAD, first guess at the structure, which DFT may not use (24 atoms): 10 s on 4 vCPUs (Intel Xeon).", "The learned potential PET-OMat, relaxations of the shaken end members, with the choice of their supercell (48 atoms): 24 s on 4 vCPUs (Intel Xeon).", "icet and the learned potential PET-OMat, search for a special quasirandom structure, and its relaxation to start DFT from (48 atoms): 26 s on 4 vCPUs (Intel Xeon).", "r²SCAN+U relaxation, unconverged, 2 runs (48 atoms, 50 k-points, spin-polarised, 6 steps): 10 to 19 min each on 16 vCPUs.", "HSE06 single point with band energies (48 atoms, 16 k-points, bands at 3 k-points, spin-polarised): 13 min on 32 vCPUs (AMD EPYC).", "Together these used 26 vCPU-hours.", "Its runs, timed or not, include those on its pure end members."]}}